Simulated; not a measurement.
{"formula": "PdPtBi4", "space_group": "P2_1/c", "property": "plasma frequency and Fermi velocity", "method": {"name": "r²SCAN+rVV10", "program": "The DFT code and BoltzTraP2 26.3.1", "known_error": "In our tests on 28 metals, its plasma frequencies missed the measured ones by 13% in the median and were mostly too high, most of all in the magnets Fe and FeSn, at 1.7 and 2.6 times the measured."}, "notes": ["BoltzTraP2 interpolated the bands from 10388 irreducible k-points. The sums over the Fermi surface are at 300 K, without spin–orbit coupling. The plasma frequency is Drude's, unscreened. All electrons are taken to have one mean free path λ, which isn't calculated. Correlations that make electrons heavier are left out."], "structure": {"cell": {"a": 6.739, "b": 6.737, "c": 6.735, "beta": 90.58}, "sites": [["Pd", "2a", 0, 0, 0], ["Pt", "2d", 0.5, 0, 0.5], ["Bi", "4e", 0.1301, 0.1315, 0.3717], ["Bi", "4e", 0.3696, 0.6289, 0.3686]], "relaxed_in": "r²SCAN+rVV10", "starting_structure": "a calculated one from the Alexandria database"}, "values": {"plasma_frequency_eV": 3.47, "rms_fermi_velocity_1e5_m_per_s": 6.14, "resistivity_times_mean_free_path_1e-16_ohm_m2": 26.7, "lowest_plasma_frequency_eV": 3.41, "highest_plasma_frequency_eV": 3.52, "resistivity_times_mean_free_path_along_best_axis_1e-16_ohm_m2": 25.9, "resistivity_times_mean_free_path_along_worst_axis_1e-16_ohm_m2": 27.5}, "ground_state": {"method": "r²SCAN+rVV10", "program": "dft", "energy_above_hull_meV_per_atom": 15, "magnetic_order": "none"}, "notes_on_the_results": {"notes": ["The plasma frequency is 3.52 eV along c, 3.49 along b and 3.41 along a, with a root mean square of 3.47. On their own k-mesh, these sums have 0.31 states per eV and atom at the Fermi level.", "The resistivity times λ is 25.9 × 10⁻¹⁶ Ω m² at 16° from c, 26.7 along b and 27.5 at 16° from the normal to the bc plane, with a harmonic mean of 26.7."]}, "run_times": {"this_property": ["r²SCAN+rVV10 single point with band energies, 23 runs (12 atoms, 150 k-points): from 19 s (bands at 78 k-points) to 78 s (bands at 1,154 k-points) on 16 vCPUs (AMD EPYC), summing to 19 min.", "BoltzTraP2, band interpolation and Boltzmann transport, 4 runs (12 atoms, 7 bands): from 3 s (78 irreducible k-points) to 10 s (1,373 irreducible k-points) on 4 vCPUs (AMD EPYC), summing to 21 s.", "BoltzTraP2, band interpolation and Boltzmann transport, 2 runs (12 atoms, 7 bands): 51 s (3,810 irreducible k-points) and 5.2 min (10,388 irreducible k-points) on 32 vCPUs (AMD EPYC).", "Together these used 8.4 vCPU-hours."]}}